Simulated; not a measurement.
{"formula": "GdNbO4", "space_group": "C2/c", "property": "vacancy", "of": {"defect": "Gd vacancy", "charge": 0}, "method": {"name": "r²SCAN supercell, relaxed in a fixed cell", "program": "dft", "known_error": "In 25 pure metals the vacancy's energy was 0.3 eV from the measured one on average and up to 1.1 eV off, and five vacancies other than O's in compounds with a gap were 0.2 to 1.1 eV too low; no alloy or metallic compound was checked, and of magnetic compounds only two oxides, whose O vacancies were 0.3 and 0.9 eV too high."}, "notes": ["It is in an antiferromagnetic supercell of 60 atoms that repeats every 10.0 Å.", "In the compound the chemical potential of Gd is at most its element's, and wherever it is lower, the vacancy costs less by as much.", "Only the neutral defect was calculated, though in a crystal with a gap a charged one may cost less.", "The remaining notes are on the crystal's structure and ground state.", "In a wide-gap oxide of Ti, V, Nb, Ta, Mo or W, the gap in r²SCAN is typically 0 to 15% below the measured edge of absorption, by our tests.", "r²SCAN can choose the wrong magnetic order, or give one to a crystal that really has none."], "caution": "Some of these results are doubtful; see the notes after them.", "values": {"formation_energy_with_its_atom_put_in_its_element_eV": 14.79, "the_same_with_no_atom_moved_eV": 16.76, "element_as": "ferromagnetic hcp Gd (space group P6_3/mmc)", "change_of_net_moment_muB": 6.0}, "structure": {"cell": {"a": 7.151, "b": 11.119, "c": 5.127, "beta": 131.61}, "sites": [["Gd", "4e", 0, 0.1286, 0.25], ["Nb", "4e", 0, 0.6071, 0.25], ["O", "8f", 0.1571, 0.2909, 0.6612], ["O", "8f", 0.2444, 0.4674, 0.1969]], "relaxed_in": "r²SCAN", "starting_structure": "a calculated one from the Materials Project"}, "ground_state": {"method": "r²SCAN", "program": "dft", "energy_above_hull_meV_per_atom": 0, "magnetic_order": "antiferromagnetic"}, "notes_on_the_results": {"notes": ["Relaxing moves the nearest atoms: 8 O by between 0.27 Å inwards and 0.22 Å outwards. That counts only the distance from the site, and the whole move is up to 1.20 Å. The distances that shorten by 0.4 Å or more, to under 3.6 Å, are 1 Nb–O from 3.08 to 1.96 Å, 2 Gd–Nb from 3.87 to 3.37 Å, 1 O–O from 2.66 to 1.32 Å, 1 Nb–Nb from 4.16 to 3.56 Å, 1 Gd–O from 3.91 to 3.14 Å, 1 Nb–O from 4.22 to 3.19 Å and 5 more, which may include new bonds. One further Nb atom moves by 0.9 Å.", "The crystal's gap in r²SCAN is 4.14 eV, and the vacancy leaves 1.0 empty states in it, about 1.3 eV above the valence band, and 1.0 empty states in it, about 3.8 eV above the valence band. Further empty levels lie down to about 0.3 eV under the conduction band.", "Many real oxides, nitrides and halides trap a hole on one or two anions beside a cation's vacancy, and a functional without exact exchange tends to spread it. So such a vacancy's empty levels may lie much deeper in the gap, and nothing here shows that it is a shallow acceptor.", "One Gd lies 6.2 Å away, about as far as the supercell reaches, yet its bond to one O, which is 5.1 Å from the defect, goes from 2.41 to 2.59 Å. So the distortion may be that of the defect and its copies together, and a lone one's may differ. A learned potential (PET-OMat) gave DFT its first guess. It also pushed the atoms around this vacancy to look for other minima, and the lowest that it reached in that way led DFT to a higher form. Four further starting structures for DFT had a new bond between two of the vacancy's anions. One of those gave the lowest form. Also relaxed: the same site from a starting structure with bonded anions, 0.14 eV higher (its largest move is O's 1.80 Å, its shortest new contact is O–O at 1.33 Å and its highest filled level lies about 0.6 eV above the valence band); the same site from a starting structure with bonded anions, 0.38 eV higher (its largest move is O's 1.15 Å and its shortest new contact is O–O at 1.45 Å); the same site from a pushed guess, 0.45 eV higher (its largest move is O's 0.97 Å and its shortest new contact is O–O at 1.47 Å); the same site from its first guess, 0.95 eV higher."]}, "run_times": {"this_property": ["The learned potential PET-OMat, relaxations of a supercell with a vacancy (59 atoms, 1 defect position): 87 s on 16 vCPUs (AMD EPYC).", "r²SCAN relaxation in a fixed cell, 8 runs (2×2×2 k-mesh, spin-polarised): from 64 s (59 atoms, 12 steps) to 3.2 min (59 atoms, 19 steps) on 16 vCPUs (AMD EPYC), summing to 17 min.", "r²SCAN single point, 6 runs (59 atoms, spin-polarised): from 23 s (2×2×2 k-mesh) to 91 s (24 k-points) on 16 vCPUs (AMD EPYC), summing to 5.2 min.", "r²SCAN single point, 2 runs (12 atoms, spin-polarised): 12 s (40 k-points) and 25 s (120 k-points) on 4 vCPUs (AMD EPYC).", "Together these used 6.4 vCPU-hours.", "Its runs, timed or not, include those on the perfect crystal, but not any shared ones behind its element's energy."]}}